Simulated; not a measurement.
{"material": "amorphous Ga₉₅Zn₅ oxide", "nominal_atomic_percent": {"Ga": 38.38, "O": 59.6, "Zn": 2.02}, "how_its_cells_were_made": "The learned potential PET-MAD-S 1.6 cooled 6 melts of about 99 atoms (starting temperature 2600 to 3200 K) at 58 to 71 K/ps, with its pressure corrected to DFT's, to 45% of their starting temperature, and then to 300 K in a few ps. VASP, in r²SCAN+rVV10 without spin, then relaxed each glass's atoms and volume at 0 K. Springs kept the hot anions from pairing. So fast a quench leaves more disorder than a real glass has, and the composition may really crystallise or unmix.", "cell": "Number 2 of 6. One cell's values scatter about the glass's.", "atoms_in_the_cell": {"Ga": 38, "O": 59, "Zn": 2}, "structure": {"method": "A learned potential's quench, last relaxed in r²SCAN+rVV10 by our DFT code.", "cubic_cell_side_angstrom": 10.478, "positions_angstrom": {"Ga": [[8.5, 2.31, 0.82], [3.88, 0.17, 4.91], [7.82, 3.63, 6.86], [3.42, 2.71, 1.52], [1.81, 9.49, 2.89], [0.43, 3.71, 2.06], [5.63, 4.31, 0.87], [5.12, 2.67, 6.19], [5.43, 8.27, 4.55], [1.06, 0.99, 0.37], [4.52, 0.04, 8.13], [6.95, 0.22, 5.9], [2.15, 6.37, 4.63], [5.61, 7.36, 9.53], [7.84, 5.28, 9.58], [2.66, 3.3, 4.42], [1.98, 8.28, 10.48], [2.54, 5.38, 0.04], [9.32, 0.91, 8.33], [1.73, 0.19, 8.19], [5.38, 5.33, 7.08], [0.02, 7.09, 2.79], [6.42, 2.19, 9.28], [9.31, 8.59, 0.13], [0.2, 3.56, 8.62], [4.34, 7.99, 1.65], [9.26, 10.18, 2.7], [5.35, 5.44, 4.16], [8.52, 7.78, 5.02], [0.67, 0.96, 5.25], [6.02, 1.17, 2.99], [3.41, 2.98, 8.83], [8.49, 2.34, 3.95], [8.04, 5.29, 2.91], [10.29, 6.11, 0.09], [3.64, 7.74, 6.92], [10.44, 4.3, 5.52], [8.37, 8.65, 7.87]], "O": [[1.99, 2.92, 2.75], [3.16, 1.37, 7.93], [7.85, 1.34, 2.33], [9.16, 6.22, 1.83], [1.07, 5.24, 1.26], [4.11, 3.86, 7.24], [0.51, 0.14, 6.84], [5.15, 2.35, 1.98], [2.1, 6.91, 6.36], [1.21, 6.78, 9.38], [0.18, 4.86, 7.21], [9.19, 2.71, 7.73], [6.01, 4.21, 5.52], [2.7, 1.78, 0.2], [8.74, 3.64, 5.27], [3.39, 5.0, 4.31], [10.32, 2.33, 0.98], [6.69, 8.57, 8.57], [7.31, 3.57, 0.19], [2.98, 9.23, 1.55], [5.17, 6.65, 5.68], [1.48, 9.9, 9.84], [7.05, 8.97, 5.11], [5.52, 0.57, 9.5], [7.72, 6.29, 4.39], [9.6, 0.87, 4.22], [5.16, 0.43, 6.4], [9.48, 9.55, 9.07], [7.18, 5.08, 7.83], [9.59, 8.54, 3.68], [3.36, 7.03, 0.3], [8.8, 7.01, 9.69], [0.49, 5.52, 4.21], [8.03, 1.24, 9.82], [8.24, 9.47, 1.29], [6.57, 2.34, 7.39], [6.27, 5.86, 10.39], [1.71, 7.66, 3.38], [3.87, 8.83, 5.39], [6.86, 1.62, 4.66], [0.49, 10.43, 1.96], [2.09, 0.16, 4.32], [1.99, 4.08, 9.25], [0.51, 1.62, 9.04], [4.97, 7.18, 3.14], [4.55, 6.64, 8.18], [1.12, 2.81, 5.34], [6.3, 4.75, 2.65], [0.35, 7.91, 1.02], [5.57, 8.54, 0.46], [5.0, 3.28, 9.73], [9.3, 7.62, 6.68], [9.12, 3.7, 2.75], [5.1, 10.16, 3.53], [9.58, 4.54, 9.81], [8.23, 10.43, 7.1], [3.26, 9.19, 8.06], [3.97, 2.09, 4.83], [3.78, 4.51, 1.17]], "Zn": [[0.51, 6.74, 7.53], [6.83, 9.9, 10.35]]}}, "density": {"method": "The volume that VASP's r²SCAN+rVV10 gave after the learned potential's quench.", "known_error": "It was 4% from the measured density (root mean square) in 45 oxide glasses and dense films.", "g_per_cm3": 5.38}, "thermal_conductivity": {"method": "Calculated by the harmonic theory of Allen and Feldman, in r²SCAN+rVV10 without spin, by our plane-wave PAW DFT code. That relaxed the cell's atoms again at its volume, to 0.003 eV/Å, and found its force constants by perturbation theory, at 500 eV and Γ. They were interpolated to 4×4×4 wavevectors, with the long-ranged forces of the Born charges. A mode's diffusivity sums its couplings to the others by the heat flux, and we gave that sum's delta function a Gaussian's standard deviation of 1.1 meV, which is four spacings of the lower half of the modes. The modes have Bose–Einstein statistics, and the structure is frozen at every temperature. Anharmonicity, the long free paths of sound waves, any electrons' heat and a film's interfaces are left out.", "known_error": "It usually reads low, and it failed its check on films. For about 55 bulk oxide glasses at room temperature, it gave a median 0.8 of the measured value, and 0.65 to 1.1 for eight in ten. About a quarter of those were measured as diffusivities, which we multiplied by our own heat capacities. For 19 oxide and nitride films the median was 0.8 too, but that range was 0.5 to 1.6, and it predicted the changes between one laboratory's films no better than assuming none. In–Zn and In–Ga–Zn oxides read 0.45 to 0.75, and no oxide of Hf or Zr could be checked. Other temperatures are nearly unchecked, and the cold values can be much lower still, as Si₃N₄'s was at 100 K.", "at_300_k_w_per_m_k": 0.914, "along_x_y_and_z_at_300_k_w_per_m_k": [0.958, 0.947, 0.837], "by_temperature_w_per_m_k": {"100 K": 0.501, "150 K": 0.671, "200 K": 0.783, "250 K": 0.86, "300 K": 0.914, "400 K": 0.982, "500 K": 1.02, "600 K": 1.04}}, "dielectric_response": {"method": "Perturbation theory in r²SCAN+rVV10 by our DFT code, on a shifted 2×2×2 mesh, with the ions' part from the harmonic modes at Γ. One soft mode can dominate that part in a cell.", "known_error": "These weren't themselves checked against measurements. In 356 oxide cells both constants were a median 2% above those of a method in VASP, whose static constant erred by about 25% against measured oxides. That one was 1.6 to 1.8 times too high for five of nine films with much La or Zr, and only 0.4 to 0.6 of the four highest measured constants, those of Nb₂O₅, SrTa₂O₆, LaLuO₃ and a bismuth borate.", "electronic_dielectric_constant": 3.65, "static_dielectric_constant": 12.7, "mean_born_charges_e": {"Ga": 2.98, "O": -1.99, "Zn": 2.24}}, "run_times": ["r²SCAN+rVV10 relaxation, perturbation theory with a field and Allen–Feldman sums in our DFT code (99 atoms): 495 s on 16 vCPUs (AMD EPYC)."]}